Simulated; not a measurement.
{"formula": "HfNi15Sn4", "space_group": "P4/mmm", "property": "plasma frequency and Fermi velocity", "method": {"name": "r²SCAN", "program": "The DFT code and BoltzTraP2 26.3.1", "known_error": "In our tests on 28 metals, its plasma frequencies missed the measured ones by 13% in the median and were mostly too high, most of all in the magnets Fe and FeSn, at 1.7 and 2.6 times the measured."}, "notes": ["BoltzTraP2 interpolated the bands from 546 irreducible k-points. The sums over the Fermi surface are at 300 K, without spin–orbit coupling. The plasma frequency is Drude's, unscreened. All electrons are taken to have one mean free path λ, which isn't calculated. Correlations that make electrons heavier are left out."], "structure": {"cell": {"a": 3.694, "c": 18.395}, "sites": [["Hf", "1a", 0, 0, 0], ["Ni", "1c", 0.5, 0.5, 0], ["Ni", "2e", 0, 0.5, 0.5], ["Ni", "2h", 0.5, 0.5, 0.2006], ["Ni", "2h", 0.5, 0.5, 0.3997], ["Ni", "4i", 0, 0.5, 0.0998], ["Ni", "4i", 0, 0.5, 0.2998], ["Sn", "2g", 0, 0, 0.2], ["Sn", "2g", 0, 0, 0.4001]], "relaxed_in": "r²SCAN", "starting_structure": "a calculated one from the Alexandria database"}, "values": {"plasma_frequency_eV": 1.89, "rms_fermi_velocity_1e5_m_per_s": 1.9, "resistivity_times_mean_free_path_1e-16_ohm_m2": 31.4, "lowest_plasma_frequency_eV": 1.5, "highest_plasma_frequency_eV": 2.05, "resistivity_times_mean_free_path_along_best_axis_1e-16_ohm_m2": 27.7, "resistivity_times_mean_free_path_along_worst_axis_1e-16_ohm_m2": 42.9}, "ground_state": {"method": "r²SCAN", "program": "dft", "energy_above_hull_meV_per_atom": 6, "magnetic_order": "none"}, "notes_on_the_results": {"notes": ["The plasma frequency is 2.05 eV in the ab plane and 1.50 along c, with a root mean square of 1.89. On their own k-mesh, these sums have 0.47 states per eV and atom at the Fermi level.", "The resistivity times λ is 27.7 × 10⁻¹⁶ Ω m² in the ab plane and 42.9 along c, with a harmonic mean of 31.4."]}, "run_times": {"this_property": ["r²SCAN single point with band energies, 8 runs (20 atoms, 256 k-points): from 12 s (bands at 108 k-points) to 2.1 min (bands at 320 k-points) on 16 vCPUs, summing to 7.5 min.", "BoltzTraP2, band interpolation and Boltzmann transport, 4 runs (20 atoms, 18 bands): from 5 s (45 irreducible k-points) to 8 s (546 irreducible k-points) on 4 vCPUs (AMD EPYC), summing to 24 s.", "Together these used 2.0 vCPU-hours."]}}